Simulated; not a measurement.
{"formula": "V2Ni2Ga", "space_group": "Cmmm", "property": "plasma frequency and Fermi velocity", "method": {"name": "r²SCAN", "program": "The DFT code and BoltzTraP2 26.3.1", "known_error": "In our tests on 28 metals, its plasma frequencies missed the measured ones by 13% in the median and were mostly too high, most of all in the magnets Fe and FeSn, at 1.7 and 2.6 times the measured."}, "notes": ["BoltzTraP2 interpolated the bands from 1240 irreducible k-points. The sums over the Fermi surface are at 300 K, without spin–orbit coupling. The plasma frequency is Drude's, unscreened. All electrons are taken to have one mean free path λ, which isn't calculated. Correlations that make electrons heavier are left out.", "These are the figures of the magnetic order that is given, and can change much with that order."], "caution": "The crystal's structure or ground state is in some doubt; see the notes after the results.", "values": {"plasma_frequency_eV": 3.31, "rms_fermi_velocity_1e5_m_per_s": 2.82, "resistivity_times_mean_free_path_1e-16_ohm_m2": 14.0, "lowest_plasma_frequency_eV": 2.21, "highest_plasma_frequency_eV": 4.07, "resistivity_times_mean_free_path_along_best_axis_1e-16_ohm_m2": 9.92, "resistivity_times_mean_free_path_along_worst_axis_1e-16_ohm_m2": 24.2}, "structure": {"cell": {"a": 4.011, "b": 12.052, "c": 2.545}, "sites": [["V", "4i", 0, 0.1174, 0], ["Ni", "4j", 0, 0.302, 0.5], ["Ga", "2c", 0.5, 0, 0.5]], "relaxed_in": "r²SCAN", "starting_structure": "a calculated one from the Alexandria database"}, "ground_state": {"method": "r²SCAN", "program": "dft", "energy_above_hull_meV_per_atom": 54, "magnetic_order": "antiferromagnetic"}, "notes_on_the_results": {"notes": ["The plasma frequency is 4.07 eV along a, 3.39 along c and 2.21 along b, with a root mean square of 3.31. On their own k-mesh, these sums have 0.65 states per eV and atom at the Fermi level.", "The resistivity times λ is 9.92 × 10⁻¹⁶ Ω m² along a, 13.9 along c and 24.2 along b, with a harmonic mean of 14.0.", "The remaining notes are on the crystal's structure and ground state.", "Only some starts reach its moments, and DFT often gives such a metal moments that the real one lacks, so this one's may not be real."]}, "run_times": {"this_property": ["r²SCAN single point with band energies, 7 runs (10 atoms, 672 k-points, spin-polarised): from 40 s (bands at 164 k-points) to 57 s (bands at 413 k-points) on 16 vCPUs (AMD EPYC), summing to 5.5 min.", "BoltzTraP2, band interpolation and Boltzmann transport, 3 runs (10 atoms, 14 bands): from 5 s (164 irreducible k-points) to 9 s (1,240 irreducible k-points) on 4 vCPUs (AMD EPYC), summing to 20 s.", "Together these used 90 vCPU-minutes."]}}